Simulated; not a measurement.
{"formula": "Sc4NSe2S", "space_group": "P2/m", "property": "optical response and colour of a metal", "method": {"name": "r²SCAN", "program": "dft", "known_error": "In our tests on 21 metals, its reflectance near 633 nm missed the measured one by 4 percentage points in the median, but by 19 to 28 in copper, TiN and AuAl₂, and in an earlier test by 38 in VN."}, "notes": ["The spectrum is that of independent particles, without local fields or spin–orbit coupling. The free electrons' damping isn't calculated, but taken as 0.1 eV. The transitions between bands are smeared by 0.1 eV, and their lifetimes, which would smooth peaks and dips, are left out.", "A reflectance is a flat surface's at normal incidence, and the colour is that of its mirror reflection in daylight. They and ε are means over polarisations. The film is free-standing and has that mean ε, and the sunlight is AM1.5G. The sphere is far smaller than the wavelength, and a value for a range is a mean over photon energy.", "The lowest plasmon is taken as the first energy at which ε₁ rises through zero with an ε₂ under 2, or under 5 if that zero is sharp. The strongest peak of energy loss can lie far higher. Over 8 eV ε₁ often grazes zero, so the plasmon can be many eV wide, and another zero could have counted. Its energy hasn't been tested against measurement."], "values": {"unscreened_plasma_energy_of_free_electrons_eV": 2.96, "least_unscreened_plasma_energy_over_polarisations_eV": 1.88, "polarisation_of_plasmon_and_onset": "in the direction in which the crystal conducts best", "lowest_plasmon_eV": 19.15, "interband_onset_eV": null, "reflectance_percent": {"450 nm": 25, "550 nm": 29, "633 nm": 36, "650 nm": 38}, "permittivity_at_633_nm": {"ε1": 1.0, "ε2": 7.1}, "interband_ε2": {"0.5 eV": 37, "0.75 eV": 24, "1 eV": 15, "1.25 eV": 13, "1.5 eV": 12, "2 eV": 6.8, "3 eV": 4.4, "5 eV": 8.0}, "colour_CIELAB": {"L*": 61, "a*": 4, "b*": 8, "C*": 8}, "sunlight_absorbed_by_an_opaque_piece_percent": 57, "daylight_through_a_10_nm_film_percent": 54, "width_of_hyperbolic_range_eV": 0.0, "absorption_of_a_small_sphere_in_water_um2_per_um3": {"400 to 700 nm": 22, "700 to 1350 nm": 10}, "mean_interband_ε2_from_800_to_2500_nm": 19}, "structure": {"cell": {"a": 6.301, "b": 3.584, "c": 6.467, "beta": 108.63}, "sites": [["Sc", "2m", 0.2301, 0, 0.794], ["Sc", "2n", 0.2089, 0.5, 0.1998], ["N", "1a", 0, 0, 0], ["Se", "1f", 0, 0.5, 0.5], ["Se", "1g", 0.5, 0, 0.5], ["S", "1e", 0.5, 0.5, 0]], "relaxed_in": "r²SCAN", "starting_structure": "a calculated one from the Alexandria database"}, "ground_state": {"method": "r²SCAN", "program": "dft", "energy_above_hull_meV_per_atom": 101, "magnetic_order": "none"}, "notes_on_the_results": {"notes": ["The free electrons' plasma energy is 2.96 eV (3.4 along b, 3.4 along a and 1.9 perpendicular to the ab plane). The plasmon is given for light polarised in the direction in which the crystal conducts best. That polarisation's ε₁ first rises through zero at 2.09 eV, but with an ε₂ of 5.5 that is too damped to count as a plasmon. The lowest zero that is sharp, or has little loss, is the plasmon at 19.15 eV.", "Up to 8 eV, the mean ε₂ of the transitions between bands has local peaks of 37 at 0.5 eV and 8.0 at 5.0 eV. For light polarised in the direction in which the crystal conducts best, the ε₂ of the transitions between bands is already over 1 at 0.3 eV, the lowest energy that is looked at, so no onset is given. A clear window, in which it stays under 1 just above the plasmon, is looked for only where the plasmon lies under 5 eV.", "At 633 nm, by axis, ε is −0.94 + 5.8i along b, −0.29 + 5.0i at 8° from a and 4.3 + 10i nearly perpendicular to the ab plane. Depending on the polarisation, the reflectance runs from 32 to 38%, a contrast of 6 points.", "Between 0.5 and 5 eV, a small sphere of it in water absorbs with its most prominent peak at 1.90 eV, where its cross-section for each volume is 24 μm² per μm³ and ε is −0.91 + 5.3i for the polarisation that absorbs most. By 5 eV that cross-section has risen further, to 36. The sphere's plasmon needs ε₁ near −3.5 and a small ε₂.", "From 0.33 eV to 2.09 eV, ε₁ is negative for one polarisation and positive for another, and that is the widest of several such stretches. But to count as hyperbolic it has to be larger in size than ε₂ in both, and no such range is 0.05 eV wide. Within that stretch it comes nearest at 0.88 eV, where ε is −18 + 22i at 5° from a and 9.6 + 9.4i nearly perpendicular to the ab plane."]}, "run_times": {"this_property": ["r²SCAN single point with independent-particle optics (8 atoms, 420 k-points, 210-point k-mesh for the optics, 106 bands, k·p interpolation between the k-points): 2.0 min on 4 vCPUs (Intel Xeon)."]}}